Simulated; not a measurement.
{"formula": "VF5", "space_group": "Pnma", "property": "band gap", "method": {"name": "HSE06, without phonons or spin–orbit coupling, but for the values that name the coupling", "program": "dft", "known_error": "We have no test on such crystals, and in our tests on other compounds of early transition metals HSE06 was usually wider than the measured gap, mostly an edge of absorption, by 0.4 to 1.0 eV."}, "notes": ["HSE06's band edges were sought on its k-mesh, at points where the ground state's bands lie at or near their edges, and where its own levels pointed to a narrower gap. So a place that symmetry doesn't fix is usually taken from those bands, and is only rough.", "Coordinates of k are in the reciprocal axes of the conventional cell."], "values": {"band_gap_eV": 4.78, "gap_type": "indirect", "valence_top_at": "near k = (0, 0.25, 0)", "conduction_bottom_at": "Γ", "least_direct_gap_eV": 4.82, "least_direct_gap_at": "Γ", "band_gap_with_spin_orbit_eV": 4.78}, "structure": {"cell": {"a": 7.327, "b": 5.378, "c": 15.786}, "sites": [["V", "4c", 0.045, 0.25, 0.1419], ["V", "4c", 0.1016, 0.25, 0.6206], ["F", "4c", 0.0152, 0.25, 0.7223], ["F", "4c", 0.0244, 0.25, 0.2509], ["F", "4c", 0.1507, 0.25, 0.0439], ["F", "4c", 0.2578, 0.25, 0.538], ["F", "8d", 0.0307, 0.5141, 0.4167], ["F", "8d", 0.1035, 0.5144, 0.8777], ["F", "8d", 0.233, 0.5007, 0.1686]], "relaxed_in": "r²SCAN+rVV10", "starting_structure": "a measured one from the Crystallography Open Database"}, "ground_state": {"method": "r²SCAN+rVV10", "program": "dft", "energy_above_hull_meV_per_atom": 0, "band_gap_eV": 3.27, "magnetic_order": "none"}, "notes_on_the_results": {"notes": ["At their nearest, the two edges' k-points lie 0.29 Å⁻¹ apart.", "Spin–orbit coupling doesn't change the gap in r²SCAN on this structure, and so is taken not to change HSE06's.", "The remaining notes are on the crystal's structure and ground state.", "Its volume ends 9% smaller than in the measured structure from which it began. The calculation leaves out thermal and zero-point expansion."]}, "run_times": {"this_property": ["HSE06 single point with band energies (48 atoms, 8 k-points, bands at 5 k-points): 44 s on 16 vCPUs (AMD EPYC).", "r²SCAN single point (48 atoms, 18 k-points): 25 s on 4 vCPUs (AMD EPYC).", "r²SCAN single point (48 atoms, 64 k-points): 28 s on 16 vCPUs (AMD EPYC).", "r²SCAN single point with band energies, 2 runs (48 atoms, 18 k-points): 11 s (bands at 11 k-points) and 23 s (bands at 49 k-points) on 16 vCPUs (AMD EPYC).", "r²SCAN+SOC single point with band energies (48 atoms, 18 k-points, with a search for the band edges over many further k-points): 61 s on 16 vCPUs (AMD EPYC).", "Together these used 46 vCPU-minutes.", "Of these, the runs added for a study of the band edges with spin–orbit coupling (methods run: r²SCAN, r²SCAN+SOC) used 34 vCPU-minutes.", "A calculation may also rest on runs that weren't added for it."]}}